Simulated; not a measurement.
{"formula": "BaSrPuO6", "space_group": "P312", "property": "effective masses", "method": {"name": "r²SCAN without spin–orbit coupling or phonons, as the bare bands' conductivity masses, averaged over each edge's carriers at 300 K", "program": "The DFT code and BoltzTraP2 26.3.1"}, "notes": ["A carrier's mass is the harmonic mean over directions.", "The distance to the next band is the least at one k-point, among the states within 0.1 eV of the edge.", "A density-of-states mass gives the effective density of states at 300 K, and can lie under the conductivity mass where a band isn't parabolic.", "Values are capped at 50 mₑ. A heavier mass is only rough, and the interpolation's noise can make it far too light.", "In reality an actinide's 5f bands are much changed by spin–orbit coupling and by correlation, which are left out, so the figures for any edge that is made of them are only a rough guide.", "The remaining notes are on the crystal's structure and ground state.", "The ground state's two gaps alone don't show whether spin–orbit coupling has inverted the bands.", "Where empty 5f levels set the gap, that in r²SCAN can be far narrower than a hybrid functional's, and we haven't tested it against measurement.", "With spin–orbit coupling a gap in r²SCAN is usually too narrow, unless the bands are inverted, so it needn't be nearer the real one than the gap without."], "caution": "Some of these results are doubtful; see the notes after them.", "structure": {"cell": {"a": 6.075, "c": 5.177}, "sites": [["Ba", "1a", 0, 0, 0], ["Sr", "1d", "1/3", "2/3", 0.5], ["Pu", "1f", "2/3", "1/3", 0.5], ["O", "6l", 0.3999, 0.0594, 0.7074]], "relaxed_in": "r²SCAN", "starting_structure": "a calculated one from the Alexandria database"}, "values": {"electron_mass_mₑ": "over 50", "electron_masses_by_direction_mₑ": {"in the ab plane": "over 50", "along c": 38}, "electron_density_of_states_mass_mₑ": 35, "effective_density_of_conduction_states_at_300_K_per_cm3": 5.2e+21, "conduction_bottom_at": "A", "distance_to_the_next_conduction_band_eV": 0.98, "hole_mass_mₑ": 4.9, "hole_masses_by_direction_mₑ": {"in the ab plane": 17, "along c": 2.0}, "hole_density_of_states_mass_mₑ": 7.4, "effective_density_of_valence_states_at_300_K_per_cm3": 5e+20, "valence_top_at": "Γ", "distance_to_the_next_valence_band_eV": 0.0}, "ground_state": {"method": "r²SCAN", "program": "dft", "energy_above_hull_meV_per_atom": 162, "magnetic_order": "none"}, "notes_on_the_results": {"notes": ["Electrons, whose edge lies at A: 2700 mₑ in the ab plane and 38.2 along c, with a harmonic mean of 110. Their density-of-states mass, with all bands and valleys, is 35.2 mₑ. At the edge's own wavevector, the next band lies 1.18 eV higher. Among the states within 0.1 eV of the edge, that vertical distance falls to about 0.98 eV.", "The gap of these bands, 0.66 eV, is well under HSE06's with spin–orbit coupling, 1.99, so their edges may be other states than the real ones, or have other shapes."], "on_the_method": {"known_error": "We have no test on bands as narrow as its electrons' and holes', whose masses depend strongly on the functional, and whose real carriers often hop as small polarons."}}, "run_times": {"this_property": ["r²SCAN single point with band energies (9 atoms, 150 k-points, bands at 52 k-points): 28 s on 4 vCPUs (Intel Xeon).", "r²SCAN single point with band energies, 3 runs (9 atoms, 150 k-points): from 12 s (bands at 187 k-points) to 27 s (bands at 320 k-points) on 16 vCPUs (Intel Xeon), summing to 58 s.", "BoltzTraP2, band interpolation and Boltzmann transport (9 atoms, 5 bands, 199 irreducible k-points): 6 s on 4 vCPUs (AMD EPYC).", "Together these used 18 vCPU-minutes."]}}